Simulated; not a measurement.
{"formula": "MgF2", "space_group": "Pbcn", "property": "large polarons", "method": {"name": "r²SCAN, by Fröhlich's model and Feynman's solution of it, from the band masses, the Born charges and the vibrations at Γ", "program": "dft", "known_error": "In our tests on six simple semiconductors and halides, the electrons' coupling lay within 20% of the value that follows from measurements in five (listed by Devreese, arXiv:cond-mat/0004497) and was half of it in CuCl (whose measured phonon we took from memory), and holes, edges of d or f bands and compounds of Pb, Bi or Po weren't tested."}, "notes": ["Masses are in electron masses, at the polar phonons' energy from each band edge, and α is the Fröhlich coupling. The model leaves out short-range forces, which can trap a carrier whatever its α.", "Here k is in the reciprocal vectors of the cell that is given.", "The remaining notes are on the crystal's structure and ground state.", "The gap of a halide in r²SCAN is typically 25 to 35% too narrow, by our tests."], "values": {"electron_frohlich_coupling": 3.41, "electron_polaron_binding_meV": 241, "electron_polaron_mass_m_e": 1.1, "hole_frohlich_coupling": null, "hole_polaron_binding_meV": null, "hole_polaron_mass_m_e": null, "mean_longitudinal_polar_phonon_meV": 67}, "structure": {"cell": {"a": 4.582, "b": 5.554, "c": 5.045}, "sites": [["Mg", "4c", 0, 0.1565, 0.25], ["F", "8d", 0.2297, 0.1151, 0.5822]], "relaxed_in": "r²SCAN", "starting_structure": "a calculated one from the Materials Cloud three-dimensional crystals database, as copied in the data set Massive Atomic Diversity"}, "ground_state": {"method": "r²SCAN", "program": "dft", "energy_above_hull_meV_per_atom": 7, "magnetic_order": "none"}, "notes_on_the_results": {"notes": ["ε∞ is 1.97 and ε₀ is 5.41, and 1/ε∞ − 1/ε₀, as a mean over directions, is 0.324. The longitudinal polar modes that screen most lie between 37 and 77 meV.", "Electrons, at Γ: the conductivity mass is 0.53, and α uses ⟨√m⟩² = 0.53. Summed over the polar modes, α is 3.41, and with a mean phonon of 67 meV the length √(ħ/2mω) is 10.3 Å. The polaron is bound by 241 meV, and its mass is 1.1.", "Holes, at Γ: the conductivity mass is 2.7, and α uses ⟨√m⟩² = 8.9. Summed over the polar modes, α is 13.83, and with a mean phonon of 68 meV the length √(ħ/2mω) is 2.5 Å. The polaron is bound by 1570 meV, and its mass is 12000. With the band's anisotropy, the coupling is taken to add to the polaron's mass as α = 22.27 would in a round band. By direction and band, the masses run from about 1.1 to 14 or more, so one mass stands for them only roughly. The polaron's binding and mass are unsure, since so strongly coupled a carrier may well trap itself and hop, which a large polaron's model doesn't describe. None of these numbers for the holes counts as a value, since in some directions their band turns back short of the energy at which its mass is fitted, which can make the conductivity mass several times too light, and since in r²SCAN another valley at a point near k = (0.33, 0, 0), or a flat stretch of the band, lies within 0.05 eV of their edge, and the model leaves that out.", "The remaining notes are on the crystal's structure and ground state.", "The crystal lies 7 meV per atom above another structure of this formula, one from the Materials Project in space group P4_2/mnm."]}, "run_times": {"this_property": ["r²SCAN DFPT Γ-point phonons, permittivity and Born charges with their ground state (12 atoms, 72 k-points, further k-points of its own for the field's response): 13 s on 16 vCPUs (AMD EPYC).", "r²SCAN single point with band energies, 4 runs (12 atoms, 72 k-points): from 5 s (bands at 7 k-points) to 8 s (bands at 56 k-points) on 4 vCPUs (AMD EPYC), summing to 24 s.", "Together these used 5.1 vCPU-minutes."]}}